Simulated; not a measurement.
{"formula": "Ag2SeO3", "space_group": "P2_1/c", "property": "point defect", "of": {"defect": "Cr on Ag's site", "site_is_one_of": [["Ag", "4e", 0.2293, 0.0848, 0.1271], ["Ag", "4e", 0.2217, 0.7492, 0.0965]]}, "method": {"name": "r²SCAN supercell at one k-point, searched from several starting structures in PBEsol, corrected for its size, and set against HSE06's band edges", "program": "VASP 6.6.1, with our DFT code for the band edges and the permittivity, and pydefect 0.10.1 for the correction", "known_error": "Twenty-nine levels of Ti to Cu, nearly all in tetrahedral semiconductors, were 0.2 eV from measured ones on average, but both in gaps of over 3.5 eV were 0.8 too high; formation energies were 0.5 eV off for Schottky and Frenkel pairs, nearly all in halides, and a like calculation of neutral oxygen vacancies was 0.8 eV off."}, "notes": ["Charges from +3 to −1 were calculated, in a supercell of 96 atoms whose images lie 11.9 Å apart. There, at one mean-value k-point, away from Γ, VASP relaxed 34 defect structures with PBEsol, and then, with r²SCAN, the best at each charge that the defect held. A relaxation stops, often at its first step in the second functional, once it is predicted to gain under 4 meV more in the first or 8 meV in the second, and that gain is counted. One that runs out of steps may have up to 50 meV left. The size correction (after Kumagai and Oba) uses a static permittivity of 8.4 to 11.7 by axis.", "Only the nearest neighbours are listed, so longer bonds may be left out.", "The remaining notes are on the crystal's structure and ground state.", "r²SCAN puts Cu's and Ag's filled d levels too high, so such a compound's gap is typically 0.8 to 1.5 eV too narrow, and can close."], "caution": "Some of these results are doubtful; see the notes after them.", "values": {"stable_charges": null, "transition_levels": null, "formation_energy_with_fermi_level_at_valence_band_top_eV": null, "formation_energy_with_fermi_level_in_mid_gap_eV": null}, "structure": {"cell": {"a": 4.821, "b": 10.358, "c": 6.986, "beta": 89.7}, "sites": [["Ag", "4e", 0.2293, 0.0848, 0.1271], ["Ag", "4e", 0.2217, 0.7492, 0.0965], ["Se", "4e", 0.2515, 0.0924, 0.6578], ["O", "4e", 0.1034, 0.6064, 0.8557], ["O", "4e", 0.2739, 0.5347, 0.313], ["O", "4e", 0.3124, 0.2186, 0.812]], "relaxed_in": "r²SCAN", "starting_structure": "a calculated one from the Materials Project"}, "ground_state": {"method": "r²SCAN", "program": "our DFT code", "energy_above_hull_meV_per_atom": 0, "magnetic_order": "none"}, "notes_on_the_results": {"notes": ["The band edges are HSE06's, by our DFT code, 3.3 eV apart. Aligned by the mean electrostatic potential, HSE06's valence-band top lies 0.82 eV below r²SCAN's, and its conduction-band bottom 0.35 eV above r²SCAN's, whose gap is 2.18 eV with the supercell's settings. Unless it is said below, a deep level stays put while those edges move, so its depth changes by that edge's shift.", "The defect's levels aren't settled, since at a charge of −1 the whole cell rearranged. Started from the same rearrangement, the perfect supercell gains nothing that matters in PBEsol, so the rearrangement is the defect's own, and reaches too far for this cell.", "The study goes on without counting those runs of the defect, so none of the numbers below is settled. That leaves no calculated state at a charge of −1, though one there may be stable. It may lie far lower, so any formation energy below may be far too high, and any charge beyond those that were calculated is a guess. As the Fermi level rises through the gap, the defect's charge goes from +2 to +1, then 0. (+2/+1) lies 1.76 eV above the valence-band top and 1.59 eV below the conduction-band bottom. (+1/0) lies 2.61 eV above the valence-band top and 0.74 eV below the conduction-band bottom.", "At a charge of +2, with three unpaired electrons and 95% of the atoms' spin on one Cr, it has 5 O at 1.92 to 2.04 Å, where Ag had 5 O at 2.31 to 2.70 Å, and lies 0.7 Å off the site, and 2 O atoms have moved 0.7 to 0.8 Å towards the defect's site. At a charge of +1, with four unpaired electrons and 93% of the atoms' spin on one Cr, it has 5 O at 2.01 to 2.32 Å, where Ag had 5 O at 2.31 to 2.70 Å, and lies 0.9 Å off the site, and 2 O atoms have moved 1.0 to 1.2 Å off their sites. At a charge of 0, with three unpaired electrons and 88% of the atoms' spin on one Cr, it has 5 O at 2.01 to 2.37 Å, where Ag had 5 O at 2.31 to 2.70 Å, and lies 0.9 Å off the site, and 2 O atoms have moved 1.0 to 1.1 Å off their sites.", "Formation energy, not settled: 3.02 eV with the Fermi level in mid-gap (−0.33 eV at the valence-band top and 4.04 eV at the conduction-band bottom), with chemical potentials, counted from the elements at 0 K, of −4.92 eV for Cr and 0.00 eV for Ag, in equilibrium with elemental Ag, solid Ag₂Se from the Materials Project and solid AgCr(SeO₃)₂ (structure by analogy). By these energies the crystal can't form from O₂ at 1000 K and 1 bar (−1.10 eV for O), so the growth that needs the least of that gas is taken, whether or not it is the best. Where the energy is below zero, the defect would form until it had moved the Fermi level.", "At a charge of +1 the defect can capture a hole from the valence-band top, which frees 1.76 eV. Its luminescence isn't settled, since its levels aren't, so these numbers are only for information. The atoms then move, by 14.3 amu^½ Å in mass-weighted distance, and give 1.13 eV to phonons, so the emission peaks at 0.63 eV. Of that relaxation, 0.17 eV is the correction for the cell's size, mostly for the ions' polarisation beyond it. The motion and its forces are only those within the cell. By the forces that set off that motion, the phonons' mean energy is 36 meV, and so the Huang–Rhys factor is 31. That makes the band 0.48 eV wide at half its height in the cold, and 0.61 eV at 300 K. The two states' parabolas cross 0.09 eV up, which is the classical barrier to capture without light. Any error in HSE06's gap passes into these energies.", "At a charge of +3, +1, 0 and −1 at least one starting structure didn't settle, or rearranged the whole cell, and is left out. It didn't settle on every site, so a lower one may have been missed. Where Cr has a partly filled d or f shell, its levels are less sure, since r²SCAN misplaces such a shell.", "These further numbers aren't settled. A state at a charge of −1 isn't counted, since the whole cell rearranged. If it is counted, then by r²SCAN's own states, at +3, +2, +1, 0 and −1, (+1/−1) lies 0.79 eV below the conduction-band bottom."]}, "run_times": {"this_property": ["Our DFT code, r²SCAN single point (24 atoms, 36 k-points): 17 s on 4 vCPUs (AMD EPYC).", "Our DFT code, HSE06 single point with band energies (24 atoms, 45 k-points, bands at 3 k-points): 5.8 min on 16 vCPUs (AMD EPYC).", "Our DFT code, r²SCAN single point with band energies (24 atoms, 72 k-points, bands at 4 k-points): 13 s on 16 vCPUs (AMD EPYC).", "Our DFT code, r²SCAN DFPT Γ-point phonons, permittivity and Born charges with their ground state (24 atoms, 48 k-points, further k-points of its own for the field's response): 2.4 min on 16 vCPUs (AMD EPYC).", "pydefect, finite-size charge corrections, 29 runs: 2 to 4 s each on 4 vCPUs, summing to 82 s.", "Its runs, timed or not, include those on the perfect crystal, and any on an element, but not those behind its hull of competing phases."]}}